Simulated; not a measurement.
{"formula": "Sr2PdAg3Ga4", "space_group": "P-4m2", "property": "plasma frequency and Fermi velocity", "method": {"name": "r²SCAN", "program": "The DFT code and BoltzTraP2 26.3.1", "known_error": "In our tests on 28 metals, its plasma frequencies missed the measured ones by 13% in the median and were mostly too high, most of all in the magnets Fe and FeSn, at 1.7 and 2.6 times the measured."}, "notes": ["BoltzTraP2 interpolated the bands from 1560 irreducible k-points. The sums over the Fermi surface are at 300 K, without spin–orbit coupling. The plasma frequency is Drude's, unscreened. All electrons are taken to have one mean free path λ, which isn't calculated. Correlations that make electrons heavier are left out."], "structure": {"cell": {"a": 4.437, "c": 10.857}, "sites": [["Sr", "2g", 0, 0.5, 0.2478], ["Pd", "1a", 0, 0, 0], ["Ag", "1b", 0.5, 0.5, 0], ["Ag", "2g", 0, 0.5, 0.6376], ["Ga", "1c", 0.5, 0.5, 0.5], ["Ga", "1d", 0, 0, 0.5], ["Ga", "2g", 0, 0.5, 0.8814]], "relaxed_in": "r²SCAN", "starting_structure": "a calculated one from the Alexandria database"}, "values": {"plasma_frequency_eV": 5.34, "rms_fermi_velocity_1e5_m_per_s": 6.99, "resistivity_times_mean_free_path_1e-16_ohm_m2": 12.9, "lowest_plasma_frequency_eV": 3.63, "highest_plasma_frequency_eV": 6.02, "resistivity_times_mean_free_path_along_best_axis_1e-16_ohm_m2": 10.1, "resistivity_times_mean_free_path_along_worst_axis_1e-16_ohm_m2": 28.8}, "ground_state": {"method": "r²SCAN", "program": "dft", "energy_above_hull_meV_per_atom": 64, "magnetic_order": "none"}, "notes_on_the_results": {"notes": ["The plasma frequency is 6.02 eV in the ab plane and 3.63 along c, with a root mean square of 5.34. On their own k-mesh, these sums have 0.48 states per eV and atom at the Fermi level.", "The resistivity times λ is 10.1 × 10⁻¹⁶ Ω m² in the ab plane and 28.8 along c, with a harmonic mean of 12.9."]}, "run_times": {"this_property": ["r²SCAN single point with band energies (10 atoms, 200 k-points, bands at 50 k-points): 34 s on 4 vCPUs (AMD EPYC).", "r²SCAN single point with band energies, 9 runs (10 atoms, 200 k-points): from 14 s (bands at 105 k-points) to 60 s (bands at 616 k-points) on 16 vCPUs (AMD EPYC), summing to 6.0 min.", "BoltzTraP2, band interpolation and Boltzmann transport, 5 runs (10 atoms, 8 bands): from 6 s (50 irreducible k-points) to 21 s (1,560 irreducible k-points) on 4 vCPUs (Intel Xeon), summing to 51 s.", "Together these used 1.7 vCPU-hours."]}}